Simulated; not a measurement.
{"step": "Co(iPr-amd)2* → Co(iPr-amd)* + iPr-amd*", "covered_by": "Si*, 22 in the cell, or 14.1 a nm²", "abbreviations": {"iPr-amd": "N,N'-diisopropylacetamidinate, C8H17N2"}, "face": "CoSi(100)", "about": "Part of a network of reactions for the thermal atomic layer deposition of CoSi on itself. The slab was cut from the crystal at rev-vdW-DF2's lattice (a = 4.419 Å), and is 7.5 Å thick, with its lowest 50% of atoms held and Co and Si outermost. In rev-vdW-DF2 it had the lowest surface energy, by only 1 to 3%, of 29 endings of 6 low-index faces that aren't polar, each in its smallest cell, at chemical potentials midway between those of the film's equilibria with its two neighbouring solids. In rev-vdW-DF2's tests of this slab with Cl, CO and an adatom, a finer k-mesh than the energies' moved an energy of adsorption by up to 0.008 eV (0.5%), a wider cell (where the site was the same) by 0.005 eV (0.3%), and more held layers by 0.01 eV (0.7%), where the percentages are of those energies' mean size. The clean slab has no moment in rev-vdW-DF2, but r²SCAN+rVV10 has a magnetic state that is 20 meV an atom lower, which isn't used.", "method": "Plane-wave PAW DFT in our DFT code. rev-vdW-DF2 made the structures and vibrations, from starts that learned potentials proposed, and r²SCAN+rVV10, optB88-vdW and RPBE are single points on those structures. optB88-vdW is close kin to rev-vdW-DF2, so their agreement shows little. RPBE has no dispersion, so it binds large fragments too weakly, to the slab and to each other. A star marks what is adsorbed. Energies are electronic, with no zero-point energy unless they say so. PET-MAD ran with D3 dispersion. The slab is Co64Si64, with its lowest 64 atoms held, in a cell of 1.56 nm² by 30 Å, with a dipole correction. Its k-mesh is 2×2 shifted for structures and 2×2 shifted for energies, which are extrapolated from a Gaussian smearing of 0.2 eV. Each energy had a search for lower electronic states. rev-vdW-DF2's also tested for a magnet, and the other methods have spin only where it found one. In a bond or a structure the slab's atoms are marked (s) and the layer's (l), and z is from the slab's highest atom under the layer alone. Atoms count as bonded within 1.22 times the sum of their covalent radii plus 0.1 Å, and hollows of different stacking aren't told apart. Wavenumbers are with the slab held still, so by the reduced mass the stretch of a bond to one of its atoms is too low, by up to about half where that atom is much the lighter. The layer is held still too, so the stretch of a heavy atom's bond to one of its light atoms can be several times too low. The layer serves as the surface. Its atoms stay near their places in the lowest arrangement found in which all touch the slab, and none of the slab's moves by over about 1.8 Å. Each energy is taken against that layer alone. Whatever the equation names is added to the whole layer. Whether such a layer would form, or last at a process's temperature, isn't tested here. Each reactant and product is at its lowest found, in a cell of its own with the whole layer. But Co(iPr-amd)2* was sought by landing the free molecule, so a lower form may lie behind a barrier. A path may pass through such a form, and the values still count from the given one.", "the_layer_alone_in_rev-vdW-DF2": {"copies_by_their_bonds": {"Si to 1 Co and 1 Si": 10, "Si to 2 Co and 2 Si": 4, "Si to 2 Co and 3 Si": 2, "Si to 1 Co": 2, "Si to 2 Co and 1 Si": 2, "Si to 1 Si": 2}, "contacts_of_bonding_length_between_copies": {"Si–Si": 30}}, "search": "The learned potential PET-MAD began 64 scans, and refined the lowest. Another search began from a low pose of Co(iPr-amd)2* that DFT had relaxed. DFT tried only the lowest few paths, and a lower one may exist. Moves between sites are taken to be faster than the step.", "known_errors": ["Against 15 barriers of small molecules on Ru, Rh, Ir and NiAl, derived from measurements (three are those of functionals that match molecular beams, one of them RPBE), the mean absolute error was 0.41 eV (46% of the mean size) in rev-vdW-DF2, 0.50 (55%) in r²SCAN+rVV10, 0.35 (39%) in optB88-vdW and 0.16 (18%) in RPBE. On average rev-vdW-DF2 put the 7 from the gas 0.56 eV (77%) too low, the 5 splittings on the surface 0.29 eV (31%) too low and the 3 recombinations 0.28 eV (22%) too high. In rev-vdW-DF2, 29 differences between them of over 0.2 eV (0.87 on average) were 58% off, and 86% had the right sign. So rev-vdW-DF2 missed our pass mark (0.2 eV and 25%, with differences under 50% off and 85% right in sign). RPBE met it. Trends between faces are barely tested. No measured case had a halogen, a precursor or a large ligand, or was on Mo or a silicide.", "In all 26 whole reactions that were checked against tabulated enthalpies (of metal halides, carbonyls and RuO₄), all four methods put the way from the gaseous precursor to the film too far uphill, by a mean 1.6 to 1.9 eV a molecule (47% to 57% of the mean size). Their spread doesn't show this error, and how it's shared among the steps is unknown.", "That check is of clean faces. Among spectators only two values were checked, water's binding among O on Ru and CO's barrier to burning among O on Rh (with 0.44 of a layer, against the measured 0.5), and the mean absolute error was 0.18 eV (20% of the mean size) in rev-vdW-DF2, 0.33 (37%) in r²SCAN+rVV10, 0.18 (21%) in optB88-vdW and 0.27 (30%) in RPBE. These are too few for a pass.", "A lower arrangement may exist. A fragment that is no step's reactant has seldom had such a start.", "Of 161 random states and tops on covered faces, a search twice as long from another seed found one lower by over 0.1 eV for 29 (18%), by 1.12 eV at most, and only a higher one for 25. It found one for 1 of the 2 that had none.", "In 14 random cases with no spin in the narrower cells, VASP's r²SCAN+rVV10 gave the saddles' heights over their two ends within 0.008 eV of this program's on average (1.0% of their mean size), and 0.04 eV at worst."], "outcome": "The top is a saddle that was converged on DFT's forces, with a negative curvature along its mode. DFT relaxations from its two sides gave the structures before and after it. Those could stop at 0.05 eV/Å, so either may be a shelf and no true minimum.", "top_above_the_reactants_eV": {"covered": {"rev-vdW-DF2": 0.01, "r²SCAN+rVV10": 0.01, "optB88-vdW": -0.02, "RPBE": -0.06, "range": "0.07 eV, of values near zero (0.03 eV without RPBE)"}, "clean": {"rev-vdW-DF2": 0.0, "r²SCAN+rVV10": 0.0, "optB88-vdW": 0.0, "RPBE": 0.0}}, "top_above_the_free_molecule_eV": {"covered": {"rev-vdW-DF2": -2.38, "optB88-vdW": -2.71, "RPBE": 0.92, "range": "3.63 eV, 181% of their mean size (0.33 eV without RPBE)", "signs": "differ, but only by RPBE's"}, "clean": {"rev-vdW-DF2": -4.35, "optB88-vdW": -4.43, "RPBE": -0.25}}, "rise_of_the_top_from_the_clean_face_eV": {"rev-vdW-DF2": 1.97, "r²SCAN+rVV10": 2.36, "optB88-vdW": 1.72, "RPBE": 1.17, "range": "1.19 eV, 66% of their mean size (0.64 eV without RPBE)", "signs": "agree"}, "rates": {"about": "By transition-state theory, at kT/h over the highest in free energy of the top and the two sides, with no tunnelling, diffusion or count of equivalent paths. Where two fragments meet, a constant is per site, and is to be multiplied by both coverages. The adsorbate's atoms vibrate harmonically on a rigid slab, with imaginary modes and those under 50 cm⁻¹ raised to that, which understates the entropy of what is loosely bound. They leave out the layer's own vibrations and the entropy of its arrangements. The products apart have no energy here, so no rise to them is counted.", "°C": [200, 300, 400], "forward": {"rev-vdW-DF2_zero_point_change_to_the_top_eV": -0.02, "rev-vdW-DF2_prefactor_over_the_top_at_300_°C_per_s": "3.4e+12", "log10_rate_constant_per_s": {"rev-vdW-DF2": [12.6, 12.6, 12.6], "r²SCAN+rVV10": [12.5, 12.5, 12.6], "optB88-vdW": [12.8, 12.8, 12.8], "RPBE": [13.0, 13.1, 13.1], "range": [0.5, 0.6, 0.5], "range_without_RPBE": [0.3, 0.3, 0.2]}}, "from_the_gas": {"about": "Of an ideal gas that is trapped at every collision, and then either leaves or takes this step, on 15 sites a nm².", "collisions_per_site_and_s_at_10_Pa": [4400.0, 4000.0, 3700.0], "log10_chance_per_collision": {"rev-vdW-DF2": [0.0, 0.0, 0.0], "optB88-vdW": [0.0, 0.0, 0.0], "RPBE": [-19.3, -17.3, -15.9], "range": [19.3, 17.3, 15.9], "range_without_RPBE": [0.0, 0.0, 0.0]}}}, "in_rev-vdW-DF2": {"apart": {"Co(iPr-amd)2*": "Co to 3 Si; N to 1 Si (×2)"}, "along_the_path": {"before": {"eV_against_the_top_on_the_structures_mesh": -0.01, "parting_Co1–N7_Å": 2.28, "bonded": "Co to 3 Si; N to 1 Si (×2)"}, "top": {"eV_against_the_top_on_the_structures_mesh": 0.0, "parting_Co1–N7_Å": 2.56, "bonded": "Co to 3 Si; N to 1 Si (×2)"}, "after": {"eV_against_the_top_on_the_structures_mesh": -1.73, "parting_Co1–N7_Å": 5.73, "bonded": "Co to 4 Si; N to 1 Si (×2)"}}, "at_the_top": {"bonds_to_the_slab_Å": {"Co1–Si(l)": [2.35, 2.37, 2.78], "N7–Si(l)": [1.85], "N18–Si(l)": [1.79]}, "own_bonds_Å": {"Co1–C6": 2.18, "C2–C6": 1.51, "C6–N7": 1.42, "N7–C8": 1.49, "C8–C10": 1.54, "C8–C14": 1.52, "C6–N18": 1.41, "N18–C19": 1.5, "C19–C21": 1.53, "C19–C25": 1.53, "C29–C33": 1.51, "Co1–N34": 1.98, "C33–N34": 1.33, "N34–C35": 1.46, "C35–C37": 1.52, "C35–C41": 1.53, "Co1–N45": 2.07, "C33–N45": 1.33, "N45–C46": 1.46, "C46–C48": 1.54, "C46–C52": 1.52}, "bader_charge_e": -1.29, "bader_charges_e": {"Co1": 0.45, "C2": 0.03, "C6": 0.64, "N7": -1.3, "C8": 0.33, "C10": 0.02, "C14": -0.0, "N18": -1.36, "C19": 0.33, "C21": 0.03, "C25": 0.01, "C29": 0.01, "C33": 1.0, "N34": -1.1, "C35": 0.38, "C37": 0.03, "C41": 0.01, "N45": -1.11, "C46": 0.38, "C48": 0.01, "C52": 0.02}, "work_function_eV": {"the_layer_alone": 4.49, "with_it": 3.41}, "moment_of_the_cell_μB": 1.01, "wavenumbers_cm-1": "35i 49 57 60 69 71 84 87 90 99 111 113 124 126 131 142 154 164 166 173 178 185 188 193 199 218 228 241 247 253 261 282 285 300 307 324 331 337 345 362 367 388 399 406 409 430 459 460 479 507 521 551 572 611 653 791 801 808 810 852 864 885 889 892 895 904 907 915 923 926 930 960 969 993 997 1001 1031 1085 1093 1097 1105 1107 1111 1119 1142 1145 1156 1159 1171 1185 1227 1278 1280 1282 1289 1301 1312 1322 1328 1336 1338 1343 1346 1348 1351 1356 1358 1364 1367 1404 1411 1413 1414 1417 1421 1421 1423 1425 1427 1429 1433 1435 1437 1440 1442 1448 1453 1454 1456 1463 1482 2839 2869 2887 2920 2923 2925 2929 2930 2934 2945 2947 2950 2955 2964 2982 2984 2986 2988 2996 2997 3000 3003 3005 3009 3010 3012 3016 3023 3034 3036 3040 3050 3053 3073", "structure_Å": "Co1 0.00 0.00 3.94; C2 1.33 0.64 6.63; H3 0.58 1.38 6.88; H4 2.22 0.80 7.26; H5 0.92 -0.35 6.85; C6 1.65 0.76 5.15; N7 2.47 -0.23 4.55; C8 3.17 -1.19 5.46; H9 2.47 -1.46 6.26; C10 4.41 -0.52 6.07; H11 5.12 -0.24 5.27; H12 4.16 0.38 6.65; H13 4.92 -1.23 6.74; C14 3.60 -2.48 4.77; H15 2.76 -3.01 4.31; H16 4.36 -2.29 4.00; H17 4.05 -3.15 5.52; N18 1.66 2.06 4.60; C19 2.37 3.23 5.21; H20 2.06 4.06 4.55; C21 1.98 3.64 6.63; H22 2.38 4.65 6.81; H23 0.89 3.69 6.78; H24 2.41 2.97 7.40; C25 3.89 3.09 5.11; H26 4.27 2.32 5.79; H27 4.38 4.05 5.37; H28 4.21 2.84 4.08; C29 -2.73 -0.56 6.74; H30 -3.72 -0.51 6.26; H31 -2.69 0.24 7.49; H32 -2.64 -1.52 7.25; C33 -1.62 -0.37 5.73; N34 -1.36 0.80 5.14; C35 -2.25 1.94 5.29; H36 -2.60 1.97 6.34; C37 -1.51 3.25 5.02; H38 -2.21 4.10 5.08; H39 -0.70 3.41 5.74; H40 -1.06 3.25 4.02; C41 -3.47 1.83 4.38; H42 -4.01 0.89 4.52; H43 -3.15 1.88 3.32; H44 -4.18 2.67 4.55; N45 -0.77 -1.32 5.34; C46 -1.03 -2.73 5.62; H47 -1.21 -2.84 6.71; C48 -2.27 -3.26 4.89; H49 -2.12 -3.19 3.80; H50 -3.17 -2.68 5.13; H51 -2.46 -4.31 5.14; C52 0.20 -3.56 5.28; H53 0.47 -3.42 4.22; H54 1.06 -3.27 5.89; H55 0.00 -4.64 5.44; Si(l) -0.23 -1.29 1.96; Si(l) -0.43 1.13 1.92; Si(l) 1.60 1.97 2.81; Si(l) 2.91 0.02 2.77"}}, "notes": ["Each method takes the free molecule at its own lowest spin, with 1 unpaired electron in rev-vdW-DF2, but 3 in r²SCAN+rVV10 and 3 in RPBE. On the surface they all began from rev-vdW-DF2's spin, so one that favours another may bind it too weakly, by up to several tenths of an eV.", "Co(iPr-amd)2* is bound differently on the clean face (Co to 3 Co and 2 Si; N to 1 Si (×2); N to 1 Co (×2)), so the two faces' values are of unlike states.", "The clean face's top is no saddle.", "The two faces' tops are bound in unlike ways, so their difference includes a change of path.", "Where a top lies below the reactants or the products, the barrier is only the rise to the higher of those.", "In RPBE the reactant lies above the free molecule at this structure, so barriers and rates from that state mean little there."], "doubts": ["Some of these results are doubtful; see the notes after them."], "notes_on_the_results": {"doubts": ["Co(iPr-amd)2* moves an atom of the slab or the layer by 0.91 Å, so it doesn't simply lie on the face as that was cut.", "Co(iPr-amd)2* has a moment, but r²SCAN+rVV10 would make the whole slab a magnet. So that method ran without spin, and its energy includes rev-vdW-DF2's change with spin, of -0.09 eV.", "Co(iPr-amd)2* on the clean face has a moment, but r²SCAN+rVV10 would make the whole slab a magnet. So that method ran without spin, and its energy includes rev-vdW-DF2's change with spin, of -0.08 eV.", "The top moves an atom of the slab or the layer by 0.91 Å, so it doesn't simply lie on the face as that was cut.", "The top has a moment, but r²SCAN+rVV10 would make the whole slab a magnet. So that method ran without spin, and its energy includes rev-vdW-DF2's change with spin, of -0.14 eV.", "The clean face's top has a moment, but r²SCAN+rVV10 would make the whole slab a magnet. So that method ran without spin, and its energy includes rev-vdW-DF2's change with spin, of -0.08 eV."]}, "run_times": ["a search for a fragment's layers with the learned potential PET-MAD (160 atoms): 7,965 s on 16 vCPUs (AMD EPYC).", "anneals by molecular dynamics, and relaxations with a learned potential, and not DFT (150 atoms): 121 s on one shared H100.", "relaxations with a learned potential, and not DFT (150 atoms): 2 s on one shared H100.", "rev-vdW-DF2 relaxation of a slab in our DFT code, 5 runs (150 atoms): 144 to 285 s each on 16 vCPUs (AMD EPYC).", "rev-vdW-DF2 single point on a slab in our DFT code, with a search for lower electronic states, 5 runs (150 to 205 atoms): 52 to 1,155 s each on 16 vCPUs (AMD EPYC).", "a search for a fragment's poses with the learned potential PET-MAD (205 atoms): 3,063 s on 16 vCPUs (Intel Xeon).", "a search for a step's saddles with the learned potential PET-MAD, 2 runs (205 atoms): 9,874 to 15,100 s each on 16 vCPUs (AMD EPYC, Intel Xeon).", "rev-vdW-DF2 search for a saddle and its ends in our DFT code, with the learned potential PET-MAD choosing the steps, 2 runs (205 atoms): 4,348 to 37,603 s each on 16 vCPUs (AMD EPYC, Intel Xeon).", "r²SCAN+rVV10 single point on a slab in our DFT code, with a search for lower electronic states, 2 runs (150 to 205 atoms): 496 to 726 s each on 16 vCPUs (Intel Xeon).", "optB88-vdW single point on a slab in our DFT code, with a search for lower electronic states, 2 runs (150 to 205 atoms): 60 to 1,817 s each on 16 vCPUs (AMD EPYC).", "RPBE single point on a slab in our DFT code, with a search for lower electronic states, 2 runs (150 to 205 atoms): 80 to 1,222 s each on 16 vCPUs (AMD EPYC, Intel Xeon).", "rev-vdW-DF2 force constants of an adsorbate by finite differences in our DFT code, 10 runs (205 atoms): 1,604 to 6,790 s each on 16 vCPUs (AMD EPYC, Intel Xeon)."]}